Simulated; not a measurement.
{"formula": "VSn2", "space_group": "I4/mcm", "property": "magnetic ordering temperature, exchange couplings and magnons", "method": {"name": "r²SCAN linear response, with a classical Monte Carlo", "program": "The DFT code and UppASD 6.0.2"}, "notes": ["The spins are turned slightly, with all the electrons free to relax, and the energy is mapped on E = −Σ J e·e over pairs of unit vectors, so a positive J favours parallel spins.", "The Curie–Weiss temperature is much rougher than an ordering temperature, and can have the wrong sign where couplings compete.", "A coupling's neighbours are the number of such pairs that an atom of its first site has, on average.", "The values leave out spin–orbit coupling.", "The remaining notes are on the crystal's structure and ground state.", "r²SCAN puts grey tin, the reference for Sn, about 0.1 eV per atom too far below white tin, the metal (against the real difference in Mehl et al., arXiv:2010.07168). So a metal's formation energy can be about 0.1 eV too high for each Sn atom, as our fit to measured intermetallics also finds, with a wide scatter. That changes its energy above the hull only where elemental Sn is a competing phase.", "r²SCAN can give a metal moments that are too large, or that the real one lacks, and can choose the wrong order.", "r²SCAN's large moments on V made several metals' volumes over 5% too large in our tests."], "caution": "Some of these results are doubtful; see the notes after them.", "structure": {"cell": {"a": 6.774, "c": 5.473}, "sites": [["V", "4a", 0, 0, 0.25], ["Sn", "8h", 0.1624, 0.6624, 0]], "relaxed_in": "r²SCAN", "starting_structure": "a calculated one from the Alexandria database"}, "values": {"neel_temperature_K": 1230, "mean_field_temperature_K": 1680, "curie_weiss_temperature_K": -374, "model_keeps_the_order": true, "magnon_bandwidth_meV": 450, "fastest_magnon_speed_km_per_s": 110, "mean_spins_with_what_they_induce_μB": {"V": 2.36}, "chief_couplings": [{"pair": "V–V", "distance_Å": 2.74, "neighbours": 2, "spins": "opposed", "J_meV": -104.0}, {"pair": "V–V", "distance_Å": 4.79, "neighbours": 4, "spins": "parallel", "J_meV": 18.1}, {"pair": "V–V", "distance_Å": 5.52, "neighbours": 8, "spins": "opposed", "J_meV": -19.0}, {"pair": "V–V", "distance_Å": 6.77, "neighbours": 4, "spins": "parallel", "J_meV": 14.1}, {"pair": "V–V", "distance_Å": 7.31, "neighbours": 8, "spins": "opposed", "J_meV": 9.0}, {"pair": "V–V", "distance_Å": 8.71, "neighbours": 8, "spins": "parallel", "J_meV": 5.6}, {"pair": "V–V", "distance_Å": 9.58, "neighbours": 4, "spins": "parallel", "J_meV": 6.2}]}, "ground_state": {"method": "r²SCAN", "program": "dft", "energy_above_hull_meV_per_atom": 4, "magnetic_order": "antiferromagnetic"}, "notes_on_the_results": {"notes": ["In this calculation it is a metal.", "All of one atom's couplings add up to: V +433 meV. In such a sum each counts as positive where it favours this order. The model fades them out between 12 and 24 Å, and each sum is of the faded ones, though the chief couplings are given whole. In the model, parallel spins lie 265 meV per spin above this order, with the structure held.", "In the model this order is stable against every small turn, so no spiral, canting or other order lies lower.", "Couplings that oppose this order cancel 32% of those that favour it. The Monte Carlo's figure is sensitive to errors in that share.", "The magnons are from linear spin-wave theory without anisotropy. The higher magnons would be broadened by the electrons' spin flips.", "The response is on a k-mesh of 432 points, with a smearing of 0.1 eV.", "A metal's distant couplings converge slowly. In our test on 142 metals of up to 16 atoms, by the force theorem, a k-mesh 1.5 times as fine, with the couplings faded out by 36 Å, changed the mean-field temperature by a median 1%. It changed those stiffnesses and magnon speeds that we would give as values by a median 3%, and one in ten by over 14%, and it reversed the order's stability against small turns in 9 of the metals."]}, "run_times": {"this_property": ["r²SCAN single point (12 atoms, 54 k-points, spin-polarised, light settings): 9 s on 4 vCPUs (Intel Xeon).", "r²SCAN single point with exchange couplings (12 atoms, 432 k-points, spin-polarised): 8.2 min on 8 vCPUs (Intel Xeon).", "UppASD, classical Heisenberg Monte Carlo temperature scan with the model's ground state and spin waves (4 spins and 1,776 couplings per cell, supercells of some thousands of spins): 6.8 min on 2 vCPUs (AMD EPYC).", "Together these used 80 vCPU-minutes."]}}